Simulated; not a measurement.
{"formula": "NaNpI6", "space_group": "R-3", "property": "magnetic ground state among collinear orders", "method": {"name": "r²SCAN+U (U = 1 eV on Np)", "program": "dft", "known_error": "Our tests don't give its error for the magnetic order of a compound of Np or Pu, and it can choose the wrong order, or give one to a crystal that really has none."}, "notes": ["The moments are spins alone, and a site's is that within a sphere whose radius is about 0.4 of its atom's shortest bond.", "The values with spin–orbit coupling rest on a further run, with no atom moved and the spins started along c. All the others leave it out. A small change in an actinide's spin doesn't show that the coupling matters little.", "The moments on neptunium are the spins alone, without the orbital moment, which opposes the spin and is usually as large or larger. The real moments on neptunium, and their order, may be quite different, or they may vanish."], "caution": "Some of these results are doubtful; see the notes after them.", "structure": {"cell": {"a": 7.46, "c": 21.636}, "sites": [["Na", "3a", 0, 0, 0], ["Np", "3b", 0, 0, 0.5], ["I", "18f", 0.0199, 0.3309, 0.4192]], "relaxed_in": "r²SCAN+U (U = 1 eV on Np)", "starting_structure": "a calculated one from the Alexandria database"}, "values": {"magnetic_order": "antiferromagnetic", "kind_of_order_is_decided_in_this_method": true, "net_moment_μB_per_formula_unit": 0.0, "site_moments_μB": {"Np": [3.14, -3.14], "I": [0.14, -0.14]}, "with_spin_orbit": {"sizes_of_spin_moments_μB": {"Np": 2.91}}, "without_it_on_the_same_k_points": {"sizes_of_spin_moments_μB": {"Np": 3.14}}, "list_of_orders": [{"order": "the ground state's order (spins opposed in 2/3 of the Np–Np pairs at 7.49 Å and 1/3 at 8.37 Å)", "energy_meV_per_magnetic_atom": -19.3}, {"order": "spins opposed in 2/3 of the Np–Np pairs at 7.49 Å and 2/3 at 8.37 Å", "energy_meV_per_magnetic_atom": -18.1}, {"order": "parallel spins", "energy_meV_per_magnetic_atom": 0}, {"order": "spins opposed in none of the Np–Np pairs at 7.49 Å and all at 8.37 Å", "energy_meV_per_magnetic_atom": 4.3}]}, "ground_state": {"method": "r²SCAN+U", "program": "dft", "energy_above_hull_meV_per_atom": 143}, "notes_on_the_results": {"notes": ["By their coarse meshes of k-points, the list's energies can be several meV off.", "Spins are opposed in 2/3 of the Np–Np pairs at 7.46 Å and in 1/3 at 8.40 Å. The spins form alternating (101) layers, 6.2 Å apart. With its spins parallel, the net moment is 2.00 μB per formula unit, which counts the spin outside the spheres too.", "This is the lowest state found from four collinear starts. The list's distances and energies, per Np, are from rougher runs with fewer k-points, on the structure relaxed from parallel spins. With the two compared states relaxed and with the full k-points, this state lies 21 meV per Np below parallel spins.", "In its magnetic order, a distortion strains the crystal by up to 0.2% and shifts atoms by up to 0.01 Å, which is averaged out in the structure that is given.", "The electrons with a U may settle in several states, and this is the lowest that a search found in this cell."]}}